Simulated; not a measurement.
{"formula": "ZrRuIrGa", "space_group": "F-43m", "property": "quasiparticle band gap", "method": {"name": "G₀W₀ from HSE06 with the DFT code's correction for the incomplete basis, without phonons or spin–orbit coupling", "program": "The DFT code, with the basis correction from", "known_error": "In our tests on 16 compounds of Ru, Pd, Os or Pt, G₀W₀ from HSE06 with the basis correction and the self-energy's diagonal alone missed 11 measured band gaps by 0.3 eV on average (by 53% in the median) and by 0.7 at worst, and was too wide in 10 and too narrow in 1. It lay from 0.14 eV above to 1.04 eV above the 5 measured optical gaps, which excitons can lower, and differed from them by 27% in the median. Spin–orbit coupling was included in 3 of those tests. No compound of Ir was in those tests. So narrow a gap in HSE06 may give a larger error."}, "notes": ["Spin–orbit coupling on Ir can narrow the gap by tenths of an eV or more where its p or d states form a band edge, above all a degenerate one.", "Coordinates of k are in the reciprocal axes of the conventional cell."], "caution": "Some of these results are doubtful; see the notes after them.", "values": {"band_gap_eV": 0.08, "gap_type": "indirect, but nearly direct", "valence_top_at": "Γ", "conduction_bottom_at": "near k = (0.78, 0, 0)", "least_direct_gap_eV": 0.13, "least_direct_gap_at": "Γ", "numerical_error_eV": 0.26, "quasiparticle_weight_at_valence_top": 0.77, "quasiparticle_weight_at_conduction_bottom": 0.73, "gap_between_the_same_states_in_HSE06_eV": 0.26, "gap_between_the_same_states_with_bare_exchange_eV": 3.9, "band_gap_with_spin_orbit_eV": null}, "structure": {"cell": {"a": 6.285}, "sites": [["Zr", "4a", 0, 0, 0], ["Ru", "4c", 0.25, 0.25, 0.25], ["Ir", "4d", 0.75, 0.75, 0.75], ["Ga", "4b", 0.5, 0.5, 0.5]], "relaxed_in": "r²SCAN", "starting_structure": "a calculated one from the Open Quantum Materials Database"}, "ground_state": {"method": "r²SCAN", "program": "dft", "energy_above_hull_meV_per_atom": 0, "band_gap_eV": 0.0, "band_gap_with_spin_orbit_eV": 0.0, "magnetic_order": "none"}, "notes_on_the_results": {"notes": ["Other k-points, in another valley or along a flat band, lie so near an edge in energy that whether the gap is direct is too close to tell. Taken at face value, the conduction band is 0.05 eV higher at Γ than at a point near k = (0.78, 0, 0).", "On 216 k-points, with the screening and the empty bands cut off at 100 eV, G₀W₀'s gap is an unconverged 0.37 eV between the final edge states. Extrapolating the mesh, from 128 and 216 points, changes that by +0.02 eV. The DFT code's own correction for the incomplete basis, taken from two further runs on that finer mesh, one without it and one with it and with the program's own choice of bands and screening cutoff, changes it by −0.31 eV. An edge lies between the mesh's points, where the correction is interpolated. The numerical error is about ±0.26 eV, mostly from the basis. The basis's share of that error isn't measured for this crystal, but is taken as 40% of the correction, and at least 0.25 eV.", "A gap as narrow as HSE06's screens too strongly, and one step of GW from it is unreliable.", "The compact d levels of Ir and Ru converge very slowly with the basis in GW, so where they form a band edge, the gap rests on the DFT code's correction for that basis, and may be off by a few tenths of an eV. Its accuracy isn't established for Ir and Ru, where the error may be larger.", "The gap with spin–orbit coupling isn't given. The coupling's effect is taken from r²SCAN's band edges, and without a hybrid the crystal has hardly any gap.", "The numerical error is as large as the gap or larger, so whether this method leaves a gap is unsure.", "As is usual, this G₀W₀ takes only the self-energy's diagonal, and linearises the quasiparticle equation. The weights Z are from the runs without the basis correction.", "The DFT code gives the quasiparticle levels and their correction for the basis, and our own scripts extrapolate them in k-points and interpolate them onto a denser mesh of k-points.", "The remaining notes are on the crystal's structure and ground state.", "The ground state's bands, in r²SCAN, touch or overlap only slightly, and that functional can close a real gap."]}, "run_times": {"this_property": ["G₀W₀@HSE06 quasiparticle energies with their ground state, 2 runs (4 atoms, 170 bands, 100 eV screening cutoff): 39 s (128 k-points) and 57 s (6×6×6 k-mesh) on 4 vCPUs (Intel Xeon).", "r²SCAN single point with band energies (4 atoms, 9×9×9 k-mesh, bands at 20 k-points): 6 s on 4 vCPUs (Intel Xeon).", "G₀W₀@HSE06 quasiparticle energies without the basis correction, with their ground state (4 atoms, 6×6×6 k-mesh, 170 bands, 100 eV screening cutoff): 1.9 min on 4 vCPUs (Intel Xeon).", "G₀W₀@HSE06 quasiparticle energies with the basis correction, with their ground state (4 atoms, 6×6×6 k-mesh, 132 bands, 100 eV screening cutoff): 83 s on 4 vCPUs (Intel Xeon).", "Together these used 20 vCPU-minutes."]}}